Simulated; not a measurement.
{"formula": "BaInSn4", "space_group": "Immm", "property": "plasma frequency and Fermi velocity", "method": {"name": "r²SCAN", "program": "The DFT code and BoltzTraP2 26.3.1", "known_error": "In our tests on 28 metals, its plasma frequencies missed the measured ones by 13% in the median and were mostly too high, most of all in the magnets Fe and FeSn, at 1.7 and 2.6 times the measured."}, "notes": ["BoltzTraP2 interpolated the bands from 3932 irreducible k-points. The sums over the Fermi surface are at 300 K, without spin–orbit coupling. The plasma frequency is Drude's, unscreened. All electrons are taken to have one mean free path λ, which isn't calculated. Correlations that make electrons heavier are left out.", "The remaining notes are on the crystal's structure and ground state.", "r²SCAN puts grey tin, the reference for Sn, about 0.1 eV per atom too far below white tin, the metal (against the real difference in Mehl et al., arXiv:2010.07168). So a metal's formation energy can be about 0.1 eV too high for each Sn atom, as our fit to measured intermetallics also finds, with a wide scatter. That changes its energy above the hull only where elemental Sn is a competing phase."], "structure": {"cell": {"a": 4.552, "b": 7.422, "c": 11.025}, "sites": [["Ba", "2a", 0, 0, 0], ["In", "2d", 0.5, 0, 0.5], ["Sn", "8l", 0, 0.1983, 0.3298]], "relaxed_in": "r²SCAN", "starting_structure": "a calculated one from the Alexandria database"}, "values": {"plasma_frequency_eV": 4.29, "rms_fermi_velocity_1e5_m_per_s": 7.85, "resistivity_times_mean_free_path_1e-16_ohm_m2": 22.8, "lowest_plasma_frequency_eV": 2.82, "highest_plasma_frequency_eV": 4.98, "resistivity_times_mean_free_path_along_best_axis_1e-16_ohm_m2": 17.2, "resistivity_times_mean_free_path_along_worst_axis_1e-16_ohm_m2": 46.0}, "ground_state": {"method": "r²SCAN", "program": "dft", "energy_above_hull_meV_per_atom": 45, "magnetic_order": "none"}, "notes_on_the_results": {"notes": ["The plasma frequency is 4.98 eV along c, 4.73 along a and 2.82 along b, with a root mean square of 4.29. On their own k-mesh, these sums have 0.35 states per eV and atom at the Fermi level.", "The resistivity times λ is 17.2 × 10⁻¹⁶ Ω m² along c, 19.3 along a and 46.0 along b, with a harmonic mean of 22.8."]}, "run_times": {"this_property": ["r²SCAN single point with band energies (6 atoms, 288 k-points, bands at 98 k-points): 16 s on 4 vCPUs (AMD EPYC).", "r²SCAN single point with band energies, 9 runs (6 atoms, 288 k-points): from 11 s (bands at 188 k-points) to 42 s (bands at 1,966 k-points) on 16 vCPUs (AMD EPYC), summing to 3.1 min.", "BoltzTraP2, band interpolation and Boltzmann transport, 4 runs (6 atoms, 5 bands): from 7 s (98 irreducible k-points) to 13 s (1,269 irreducible k-points) on 4 vCPUs (AMD EPYC), summing to 34 s.", "BoltzTraP2, band interpolation and Boltzmann transport (6 atoms, 5 bands, 3,932 irreducible k-points): 56 s on 32 vCPUs (AMD EPYC).", "Together these used 83 vCPU-minutes."]}}